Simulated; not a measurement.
{"series": "N (between the sites) paired with another guest in Ru", "what_changes": "the other guest", "about": "These values are gathered from the members' own records, and the series may have further members that aren't given here. A pair of members is compared in the methods that have both. The methods disagree on it if two put it in opposite orders, each by more than any stated margin, and it's otherwise too close to tell if one is within that margin. Signs are counted likewise. A percentage is null where the mean size is within the margin. Agreement between methods doesn't show that they're right.", "quantities": [{"quantity": "the greatest binding energy among the forms calculated, positive where the two attract, in eV", "methods_and_checks": ["Plane-wave PAW DFT in VASP 6.6.1, at 0 K and with no zero-point energy, in one periodic supercell of the ideal crystal. The learned potential PET-MAD proposed starts, and r²SCAN relaxed them. PBEsol and RPBE are single points on those structures, scaled to each one's own volume, and might themselves prefer others. All three share r²SCAN's corrections for a denser k-mesh and for elastic images. Against five measured pairs of substitutional metals in Cu and Ag, r²SCAN's mean error is 0.03 eV (29%), and it missed our mark on their differences, so close members may be out of order. It binds six measured pairs with interstitial guests in Nb and Ta 8 to 80% too weakly, which met our mark for two interstitials, and missed it for an interstitial with a substitutional guest. Compounds haven't been checked. In three tests in Al and Cu, a larger cell moved r²SCAN's values by 0.001 to 0.08 eV (2 to 60%)."], "members": [{"member": "Al (in place of Ru)", "note": "r²SCAN's are 1.99 Å apart. Its own record lists doubts.", "r²SCAN": 0.41, "PBEsol": 0.397, "RPBE": 0.35}, {"member": "B (between the sites)", "note": "r²SCAN's are 4.30 Å apart. Its own record lists doubts.", "r²SCAN": 0.029, "PBEsol": 0.024, "RPBE": 0.039}, {"member": "C (between the sites)", "note": "r²SCAN's are 4.29 Å apart. Its own record lists doubts.", "r²SCAN": 0.019, "PBEsol": 0.017, "RPBE": 0.035}, {"member": "Cl (off-centre in a vacancy of Ru)", "note": "r²SCAN's are 2.50 Å apart. Its own record lists doubts.", "r²SCAN": 1.074, "PBEsol": 1.04, "RPBE": 0.972}, {"member": "Cu (in place of Ru)", "note": "r²SCAN's are 2.02 Å apart. Its own record lists doubts.", "r²SCAN": 0.326, "PBEsol": 0.297, "RPBE": 0.266}, {"member": "F (off-centre in a vacancy of Ru)", "note": "r²SCAN's are 2.42 Å apart. Its own record lists doubts.", "r²SCAN": 1.313, "PBEsol": 1.302, "RPBE": 1.21}, {"member": "H (between the sites)", "note": "r²SCAN's are 4.26 Å apart.", "r²SCAN": 0.009, "PBEsol": 0.008, "RPBE": 0.012}, {"member": "Mn (in place of Ru)", "note": "r²SCAN's are 1.90 Å apart. Its own record lists doubts.", "r²SCAN": 0.556, "PBEsol": 0.588, "RPBE": 0.522}, {"member": "Mo (in place of Ru)", "note": "r²SCAN's are 2.02 Å apart. Its own record lists doubts.", "r²SCAN": 0.423, "PBEsol": 0.416, "RPBE": 0.391}, {"member": "N (between the sites)", "note": "r²SCAN's are 4.31 Å apart. Its own record lists doubts.", "r²SCAN": 0.007, "PBEsol": 0.007, "RPBE": 0.026}, {"member": "O (between the sites)", "note": "r²SCAN's are 4.14 Å apart.", "r²SCAN": 0.017, "PBEsol": 0.017, "RPBE": 0.02}, {"member": "P (in place of Ru)", "note": "r²SCAN's are 1.67 Å apart. Its own record lists doubts.", "r²SCAN": 1.155, "PBEsol": 1.026, "RPBE": 1.082}, {"member": "S (in place of Ru)", "note": "r²SCAN's are 2.53 Å apart. Its own record lists doubts.", "r²SCAN": 0.986, "PBEsol": 0.939, "RPBE": 0.934}, {"member": "Si (in place of Ru)", "note": "r²SCAN's are 1.71 Å apart. Its own record lists doubts.", "r²SCAN": 0.495, "PBEsol": 0.414, "RPBE": 0.448}, {"member": "Ta (in place of Ru)", "note": "r²SCAN's are 2.05 Å apart. Its own record lists doubts.", "r²SCAN": 0.586, "PBEsol": 0.565, "RPBE": 0.535}, {"member": "Ti (in place of Ru)", "note": "r²SCAN's are 1.98 Å apart. Its own record lists doubts.", "r²SCAN": 0.937, "PBEsol": 0.924, "RPBE": 0.851}, {"member": "W (in place of Ru)", "note": "r²SCAN's are 2.02 Å apart. Its own record lists doubts.", "r²SCAN": 0.338, "PBEsol": 0.326, "RPBE": 0.309}], "agreement": {"margin": 0.02, "all methods": {"on_each_member's_sign": {"agree": 13, "disagree": 0, "too_close_to_tell": 4}, "on_each_pair's_order": {"agree": 119, "disagree": 1, "too_close_to_tell": 16}}, "PBEsol against r²SCAN": {"on_each_member's_sign": {"agree": 13, "disagree": 0, "too_close_to_tell": 4}, "on_each_pair's_order": {"agree": 119, "disagree": 1, "too_close_to_tell": 16}, "mean_difference": -0.0219, "mean_absolute_difference_as_percent_of_the_mean_size": 5.0, "mean_absolute_difference_in_changes_between_members_as_percent_of_their_mean_size": 7.1}, "RPBE against r²SCAN": {"on_each_member's_sign": {"agree": 13, "disagree": 0, "too_close_to_tell": 4}, "on_each_pair's_order": {"agree": 123, "disagree": 0, "too_close_to_tell": 13}, "mean_difference": -0.0399, "mean_absolute_difference_as_percent_of_the_mean_size": 9.0, "mean_absolute_difference_in_changes_between_members_as_percent_of_their_mean_size": 9.1}}}, {"quantity": "the binding energy of the closest form calculated (r²SCAN's lowest of any within 0.15 Å of the least distance), positive where the two attract, in eV", "methods_and_checks": ["Plane-wave PAW DFT in VASP 6.6.1, at 0 K and with no zero-point energy, in one periodic supercell of the ideal crystal. The learned potential PET-MAD proposed starts, and r²SCAN relaxed them. PBEsol and RPBE are single points on those structures, scaled to each one's own volume, and might themselves prefer others. All three share r²SCAN's corrections for a denser k-mesh and for elastic images. Against five measured pairs of substitutional metals in Cu and Ag, r²SCAN's mean error is 0.03 eV (29%), and it missed our mark on their differences, so close members may be out of order. It binds six measured pairs with interstitial guests in Nb and Ta 8 to 80% too weakly, which met our mark for two interstitials, and missed it for an interstitial with a substitutional guest. Compounds haven't been checked. In three tests in Al and Cu, a larger cell moved r²SCAN's values by 0.001 to 0.08 eV (2 to 60%)."], "members": [{"member": "Al (in place of Ru)", "note": "r²SCAN's are 1.99 Å apart. Its own record lists doubts.", "r²SCAN": 0.41, "PBEsol": 0.397, "RPBE": 0.35}, {"member": "B (between the sites)", "note": "r²SCAN's are 2.49 Å apart. Its own record lists doubts.", "r²SCAN": -0.31, "PBEsol": -0.299, "RPBE": -0.281}, {"member": "C (between the sites)", "note": "r²SCAN's are 2.68 Å apart. Its own record lists doubts.", "r²SCAN": -0.356, "PBEsol": -0.358, "RPBE": -0.341}, {"member": "Cl (off-centre in a vacancy of Ru)", "note": "r²SCAN's are 2.50 Å apart. Its own record lists doubts.", "r²SCAN": 1.074, "PBEsol": 1.04, "RPBE": 0.972}, {"member": "Cu (in place of Ru)", "note": "r²SCAN's are 2.02 Å apart. Its own record lists doubts.", "r²SCAN": 0.326, "PBEsol": 0.297, "RPBE": 0.266}, {"member": "F (off-centre in a vacancy of Ru)", "note": "r²SCAN's are 2.42 Å apart. Its own record lists doubts.", "r²SCAN": 1.313, "PBEsol": 1.302, "RPBE": 1.21}, {"member": "H (between the sites)", "note": "r²SCAN's are 2.42 Å apart.", "r²SCAN": -0.117, "PBEsol": -0.126, "RPBE": -0.109}, {"member": "Mn (in place of Ru)", "note": "r²SCAN's are 1.90 Å apart. Its own record lists doubts.", "r²SCAN": 0.556, "PBEsol": 0.588, "RPBE": 0.522}, {"member": "Mo (in place of Ru)", "note": "r²SCAN's are 2.02 Å apart. Its own record lists doubts.", "r²SCAN": 0.423, "PBEsol": 0.416, "RPBE": 0.391}, {"member": "N (between the sites)", "note": "r²SCAN's are 2.58 Å apart. Its own record lists doubts.", "r²SCAN": -0.287, "PBEsol": -0.323, "RPBE": -0.281}, {"member": "O (between the sites)", "note": "r²SCAN's are 2.23 Å apart.", "r²SCAN": -1.083, "PBEsol": -1.157, "RPBE": -1.003}, {"member": "P (in place of Ru)", "note": "r²SCAN's are 1.67 Å apart. Its own record lists doubts.", "r²SCAN": 1.155, "PBEsol": 1.026, "RPBE": 1.082}, {"member": "S (in place of Ru)", "note": "r²SCAN's are 2.53 Å apart. Its own record lists doubts.", "r²SCAN": 0.986, "PBEsol": 0.939, "RPBE": 0.934}, {"member": "Si (in place of Ru)", "note": "r²SCAN's are 1.71 Å apart. Its own record lists doubts.", "r²SCAN": 0.495, "PBEsol": 0.414, "RPBE": 0.448}, {"member": "Ta (in place of Ru)", "note": "r²SCAN's are 2.05 Å apart. Its own record lists doubts.", "r²SCAN": 0.586, "PBEsol": 0.565, "RPBE": 0.535}, {"member": "Ti (in place of Ru)", "note": "r²SCAN's are 1.98 Å apart. Its own record lists doubts.", "r²SCAN": 0.937, "PBEsol": 0.924, "RPBE": 0.851}, {"member": "W (in place of Ru)", "note": "r²SCAN's are 2.02 Å apart. Its own record lists doubts.", "r²SCAN": 0.338, "PBEsol": 0.326, "RPBE": 0.309}], "agreement": {"margin": 0.02, "all methods": {"on_each_member's_sign": {"agree": 17, "disagree": 0}, "on_each_pair's_order": {"agree": 128, "disagree": 2, "too_close_to_tell": 6}}, "PBEsol against r²SCAN": {"on_each_member's_sign": {"agree": 17, "disagree": 0}, "on_each_pair's_order": {"agree": 128, "disagree": 2, "too_close_to_tell": 6}, "mean_difference": -0.0279, "mean_absolute_difference_as_percent_of_the_mean_size": 5.2, "mean_absolute_difference_in_changes_between_members_as_percent_of_their_mean_size": 5.6}, "RPBE against r²SCAN": {"on_each_member's_sign": {"agree": 17, "disagree": 0}, "on_each_pair's_order": {"agree": 132, "disagree": 0, "too_close_to_tell": 4}, "mean_difference": -0.0348, "mean_absolute_difference_as_percent_of_the_mean_size": 8.1, "mean_absolute_difference_in_changes_between_members_as_percent_of_their_mean_size": 7.6}}}]}